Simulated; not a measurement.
{"formula": "KTcO4", "space_group": "I4_1/a", "property": "point defect", "of": {"defect": "interstitial H"}, "method": {"name": "HSE06 supercell at one k-point, with the atoms held where r²SCAN left them after a search in PBEsol, and corrected for its size", "program": "VASP 6.6.1, with our DFT code for the band gap and the permittivities, and pydefect 0.10.1 for the correction"}, "notes": ["Charges from +1 to −1 were calculated, in a supercell of 60 atoms whose images lie 10.9 Å apart. There, at one mean-value k-point, away from Γ, VASP relaxed ten defect structures with PBEsol, and then, with r²SCAN, the best at each charge that the defect held. A relaxation stops, often at its first step in the second functional, once it is predicted to gain under 4 meV more in the first or 8 meV in the second, and that gain is counted. One that runs out of steps may have up to 50 meV left. The size correction (after Kumagai and Oba) uses a static permittivity of 4.8 to 5.6 by axis.", "Only its likeliest places were calculated, so a lower one may have been missed. Only the nearest neighbours are listed, so longer bonds may be left out.", "The remaining notes are on the crystal's structure and ground state.", "The gap in r²SCAN is typically 20 to 30% too narrow, by our tests."], "caution": "Some of these results are doubtful; see the notes after them.", "values": {"host_band_gap_eV": 4.77, "stable_charges": [1, 0], "transition_levels": [{"charges": "+1/0", "above_valence_band_eV": 3.14, "below_conduction_band_eV": 1.63}]}, "structure": {"origin_choice": 2, "cell": {"a": 5.657, "c": 12.62}, "sites": [["K", "4a", 0, 0.25, 0.125], ["Tc", "4b", 0, 0.25, 0.625], ["O", "16f", 0.1198, 0.0314, 0.7024]], "relaxed_in": "r²SCAN", "starting_structure": "a calculated one from the Materials Project"}, "ground_state": {"method": "r²SCAN", "program": "our DFT code", "energy_above_hull_meV_per_atom": 0, "magnetic_order": "none"}, "notes_on_the_results": {"notes": ["VASP then ran HSE06 on four of the defect's structures and on the perfect cell, with the atoms held. Those are the states that were stable in r²SCAN or might become so, and the hybrid hasn't tested any other charge. The valence-band top is the perfect cell's highest level, moved by r²SCAN's step from its k-point to the true top, and the gap of 4.8 eV is HSE06's by our DFT code.", "As the Fermi level rises through the gap, the defect's charge goes from +1 to 0. (+1/0) lies 3.14 eV above the valence-band top and 1.63 eV below the conduction-band bottom. No negative state was found to be stable in the gap.", "Counting from the valence-band top, the study from r²SCAN's energies, in the same gap, has (+1/0) at 3.25 eV.", "At a charge of +1, it has 1 O at 1.08 Å. At a charge of 0, with one unpaired electron and 71% of the atoms' spin on one Tc, it has 1 O at 1.00 Å.", "At a charge of +1, HSE06 leaves a force of 0.8 eV/Å, net of any in the perfect cell, on an atom, so that state might gain up to some tenths of an eV by relaxing.", "In r²SCAN the lowest state at a charge of −1 came from the proton's own structure, and lies 0.09 eV below the best from the other starting structures. From +1 to that state the H stays bonded to O, and the highest filled orbital then has its largest share, 35%, on one Tc.", "HSE06 often makes so wide a gap too narrow, by a few tenths of an eV or, in the widest, by over 2 eV, so levels may lie further from one edge or both than is given, and one just inside the true gap may be missed.", "The remaining notes are on the crystal's structure and ground state.", "Learned potentials relaxed some other structures of this formula and put them higher, and DFT didn't calculate them, so one may still be lower."], "on_the_method": {"known_error": "This sort of defect wasn't checked systematically, but donors' levels deeper than 0.1 eV were 0.3 eV from measured ones on average, and anion vacancies' 0.5 eV."}}, "run_times": {"this_property": ["Our DFT code, r²SCAN single point (12 atoms, 4×4×4 k-mesh): 7 s on 4 vCPUs (AMD EPYC).", "Our DFT code, HSE06 single point (12 atoms, 32 k-points): 39 s on 16 vCPUs (AMD EPYC).", "Our DFT code, r²SCAN single point with band energies (12 atoms, 5×5×5 k-mesh, bands at 4 k-points): 7 s on 4 vCPUs (AMD EPYC).", "Our DFT code, r²SCAN DFPT Γ-point phonons, permittivity and Born charges with their ground state (12 atoms, 4×4×4 k-mesh, further k-points of its own for the field's response): 20 s on 16 vCPUs (AMD EPYC).", "pydefect, finite-size charge corrections, 14 runs: 2 to 3 s each on 4 vCPUs, summing to 30 s.", "Its runs, timed or not, include those on the perfect crystal, and the semilocal search for the defect's structures."]}}